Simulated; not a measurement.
{"formula": "CrMnCoGe", "space_group": "F-43m", "property": "plasma frequency and Fermi velocity", "method": {"name": "r²SCAN", "program": "The DFT code and BoltzTraP2 26.3.1", "known_error": "In our tests on 28 metals, its plasma frequencies missed the measured ones by 13% in the median and were mostly too high, most of all in the magnets Fe and FeSn, at 1.7 and 2.6 times the measured."}, "notes": ["BoltzTraP2 interpolated the bands from 145 irreducible k-points. The sums over the Fermi surface are at 300 K, without spin–orbit coupling. The plasma frequency is Drude's, unscreened. All electrons are taken to have one mean free path λ, which isn't calculated. Correlations that make electrons heavier are left out.", "These are the figures of the magnetic order that is given, and can change much with that order.", "The remaining notes are on the crystal's structure and ground state.", "r²SCAN can give a metal moments that are too large, or that the real one lacks, and can choose the wrong order."], "values": {"plasma_frequency_eV": 2.72, "rms_fermi_velocity_1e5_m_per_s": 3.63, "resistivity_times_mean_free_path_1e-16_ohm_m2": 25.5, "spin_polarisation_of_current_percent": 100}, "structure": {"cell": {"a": 5.872}, "sites": [["Cr", "4a", 0, 0, 0], ["Mn", "4c", 0.25, 0.25, 0.25], ["Co", "4b", 0.5, 0.5, 0.5], ["Ge", "4d", 0.75, 0.75, 0.75]], "relaxed_in": "r²SCAN", "starting_structure": "a calculated one from the Open Quantum Materials Database"}, "ground_state": {"method": "r²SCAN", "program": "dft", "energy_above_hull_meV_per_atom": 0, "magnetic_order": "ferrimagnetic"}, "notes_on_the_results": {"notes": ["The mean plasma frequency is 2.72 eV for the majority spin and 0.01 eV for the minority spin, which add in squares. In these sums the two spins have 0.27 and 0.00 states per eV and atom. With one relaxation time, the current's spin polarisation is 100%, in favour of the majority spin."]}, "run_times": {"this_property": ["r²SCAN single point with band energies, 3 runs (4 atoms, 16×16×16 k-mesh, spin-polarised): from 20 s (bands at 56 k-points) to 37 s (bands at 320 k-points) on 4 vCPUs (AMD EPYC), summing to 77 s.", "BoltzTraP2, band interpolation and Boltzmann transport, 2 runs (4 atoms, 7 bands): 6 s (56 irreducible k-points) and 11 s (145 irreducible k-points) on 4 vCPUs (AMD EPYC).", "Together these used 6.3 vCPU-minutes."]}}